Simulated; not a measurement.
{"formula": "Ba2Ge2Te5", "space_group": "Pna2_1", "property": "Bader charges", "method": {"name": "r²SCAN+rVV10, with Bader's analysis of the density", "program": "our DFT code", "known_error": "In our tests on over 100 crystals, our DFT code's and VASP's mean charges of an element differed by 0.01 e in the median, and by about 0.3 e at most, in perchlorates, where our DFT code's match a calculation with all the electrons."}, "notes": ["Sites are numbered by element in the order of the structure's list, and are given only where an element's atoms differ by 0.05 e or more.", "A Bader charge is not an oxidation state: in a salt it's usually smaller, and in an alloy it also counts how the atoms share the space.", "Our own script averages the atoms' charges, and gives any maximum of the density on a bond between two like atoms of a non-metal or metalloid to those atoms.", "The values leave out spin–orbit coupling.", "The remaining notes are on the crystal's structure and ground state.", "Without spin–orbit coupling, a narrow gap in r²SCAN+rVV10 of a compound of Sb, Te, Hg or Tl can be too wide as well as too narrow."], "values": {"mean_charges_e": {"Ba": 1.41, "Ge": 0.34, "Te": -0.7}, "charges_of_unlike_sites_e": {"Te1": -0.82, "Te2": -0.42, "Te3": -0.69, "Te4": -0.78, "Te5": -0.79}, "mean_basin_volumes_Å3": {"Ba": 28.6, "Ge": 19.9, "Te": 42.4}}, "structure": {"cell": {"a": 13.426, "b": 9.211, "c": 9.993}, "sites": [["Ba", "4a", 0.1658, 0.1044, 0], ["Ba", "4a", 0.181, 0.0613, 0.4829], ["Ge", "4a", 0.0223, 0.3213, 0.6901], ["Ge", "4a", 0.0634, 0.5246, 0.3563], ["Te", "4a", 0.0044, 0.9545, 0.2382], ["Te", "4a", 0.0551, 0.6774, 0.9483], ["Te", "4a", 0.0811, 0.7013, 0.5549], ["Te", "4a", 0.2116, 0.3766, 0.2624], ["Te", "4a", 0.2151, 0.3441, 0.7178]], "relaxed_in": "r²SCAN+rVV10", "starting_structure": "a calculated one from the Materials Project"}, "ground_state": {"method": "r²SCAN+rVV10", "program": "our DFT code", "energy_above_hull_meV_per_atom": 0, "magnetic_order": "none"}, "run_times": {"this_property": ["Our DFT code, r²SCAN+rVV10 single point with Bader charges (36 atoms, 36 k-points): 77 s on 16 vCPUs (AMD EPYC)."]}}